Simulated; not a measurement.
{"subject": "A step of wet etching: the Ge–Si bond of GeH₂(SiH₃)–SiH₃, attacked in water by water, with 4 further water molecules", "context": "The cluster is a free molecule that stands for one site of SiGe, with no lattice to hold it. The etchant is met in rinses and every aqueous bath. Clusters and etchants are crossed systematically, so this needn't be a workable etch, and one step's rate isn't a film's etch rate.", "cluster_smiles": "[SiH3][GeH2:1][SiH3:2]", "etchant_smiles": "[OH2:3]", "numbered_atoms": "1 is the centre, 2 leaves it, and 3 or an atom like it attacks. Protons on N, O, S and halogens are free to move, so the names are of the starting forms.", "total_charge": 0, "method": {"search": "A learned potential (OrbMol-v2), with a correction for the solvent that we fitted to DFT, searched at random for the complexes, intermediates and saddles, with protons passing directly or by way of the other molecules. It kept only paths on which the named etchant breaks the named bond, though a water may bind the centre too, and which leave the cluster's other bonds whole. So an attack by another of the molecules, on another bond or on a capping group may be faster. Most of that search ran on a quicker network that we taught to copy the potential, which then refined the lowest. All structures are closed shells, so no path by way of radicals, or of the solid's own electrons and holes, was searched.", "structures_and_vibrations": "B3LYP-D4 in PySCF, in a C-PCM continuum of water with SMD's radii (but at least 2 Å for metals), then converged the lowest candidates, followed each saddle downhill to both its ends by relaxations in short steps, and gave the vibrations, by differences of its forces. Its basis is def2-SVP on H to F, and def2-TZVP on heavier atoms without the main groups' f functions, with diffuse functions on N, chalcogens and halogens. Every structure, vibration and energy here is from DFT or beyond. ", "energies": "Final energies are single points by PySCF, in the def2-TZVPD basis with density fitting, in SMD's continuum of water at 25 °C, with SMD18's radii for Br and I and at least 2 Å for each metal. Elements past Kr have def2's scalar-relativistic core potentials, and there is no other relativity, no spin–orbit coupling and no counterpoise correction. The second continuum is C-PCM, with 1.2 times the van der Waals radii (1.32 Å for H, and at least 2.4 Å for metals) and no surface tensions. The values in a vacuum are on the same structures. There most ions with two or more negative charges don't bind their last electrons, which only the basis holds in. CCSD(T) is a composite estimate of its basis limit in a vacuum, with ωB97M-V's solvation energy added: Hartree–Fock in quadruple zeta, MP2's correlation extrapolated from triple and quadruple zeta (both by PySCF), and Psi4's DLPNO-CCSD(T) less its local MP2 in triple zeta, with its normal cut-offs, but for a tight one on pairs and looser ones on triples. The bases are jun-cc-pV(n+d)Z for H, B to F and Al to Cl, cc-pwCVnZ for the d block, and aug-cc-pwCVnZ less its highest diffuse shell for the heavier p block, with core potentials from Cu on. The d block's outer cores and the heavier p block's d shells are correlated, and other cores are frozen. On 14 small reactions of ours, the local approximation was 0.014 eV (0.6% of their mean size) from canonical CCSD(T) on average, and at most 0.04 eV (3%), and bound every complex a little too weakly.", "charges_and_bond_orders": "Charges, Wiberg's bond orders (both in intrinsic atomic orbitals) and frontier levels are ωB97M-V's in SMD. Atoms are numbered by their lines in that point's own structure, and angles are in degrees.", "free_energies": "A free energy adds to each method's energy the zero-point and thermal terms of a rigid rotor and harmonic oscillator, with Grimme's free-rotor entropy for soft modes, at 1 mol/L. Each state is the lowest arrangement that was found for it, with no symmetry number or entropy of conformers, so values are for one bond. Changes of conformer and of hydrogen bonds, the moves of protons away from an intermediate's centre or within the reactants' and products' complexes, and a metal's uptake of water are all taken to be fast.", "barriers_and_rates": "The barrier is the largest rise in free energy along the path, from the separate reactants, their complex, or any intermediate that is reached before that rise's top. B3LYP-D4, with estimated thermal terms, judges which minima off the path are so reached. But where such a minimum seemed deep enough to raise the barrier, and its way in lay within about 30 kJ/mol of that top, ωB97M-V at 25 °C settles it for all methods. Every method's barrier is along the path that is lowest by ωB97M-V, which needn't be its own lowest. Rates are Eyring's, with no tunnelling or recrossing. The continuum is that of pure water at 25 °C at every temperature, which is a rough stand-in for a hot or concentrated bath, and its own entropy is counted in the energy. Bringing molecules together costs a gas's entropy here, so a barrier from the separate reactants probably grows too fast with temperature, by roughly 15 kJ/mol in 100 K, and these rates give no reliable activation energy."}, "known_errors": "These calculations missed their check against measurements, in every method. On 31 measured rates of molecules in water, ωB97M-V's barriers are 13 kJ/mol (17%) off on average, which is over a hundredfold in rate. It orders 49 of 53 clearly different pairs of molecules' rates rightly, but its differences are about as far off as the measured ones are large. Against 19 etch rates of Si, Ge and their compounds, each taken as one site's barrier, it's 27 kJ/mol (30%) off, and orders only 16 of 21 clear pairs rightly, so it doesn't predict selectivities. Its 22 activation energies are 30 kJ/mol (51%) too low on average. No molecule tested an oxidation, fluoride's attack on Si, or any bond of Si or Ge but Si–O, and nothing tested HfO₂, ZrO₂, a low-k film or any III–V compound but AlN. For bonds of Ge, ωB97M-V rightly makes SiGe slower than Si in TMAH, but with a barrier 40 kJ/mol (46%) too high. That of Ge in H₂O₂ is 57 (83%) too high, which wrongly makes it slower than Si there, though it really etches far faster. In our own tests, three new searches in place of the one, with an earlier and less thorough way of following them up, moved 102 barriers by 4 kJ/mol (6%) on average, 13 of them by over 10, and by at most 26. Converging and vibrating the structures again in a triple-zeta basis on every atom moved 21 smaller cases' barriers by 1.2 kJ/mol (1.4%) on average, and by at most 4. The forces leave out the grid's response. Adding it, on a finer grid, moved 34 structures' free energies by 0.3 kJ/mol on average (0.4% of a typical barrier), and by at most 3.", "separate_reactants": {"about": "The zero of every level is the cluster alone at 1 mol/L, and the etchant together with its waters at 11.1 mol/L, which is pure water's 55.3 shared among such clusters, each in the continuum.", "cluster": {"centre": "Ge2", "centre's_charge": 0.05, "centre's_neighbours": [{"atoms": "Ge2–Si3", "group": "SiH₃, which leaves", "length_ang": 2.391, "bond_order": 1.0, "charge": 0.44}, {"atoms": "Ge2–Si1", "group": "SiH₃", "length_ang": 2.391, "bond_order": 1.0, "charge": 0.44, "angle_from_the_leaving_atom": 111}, {"atoms": "Ge2–H7", "group": "H", "length_ang": 1.545, "bond_order": 0.97, "charge": -0.07, "angle_from_the_leaving_atom": 109}, {"atoms": "Ge2–H8", "group": "H", "length_ang": 1.545, "bond_order": 0.97, "charge": -0.07, "angle_from_the_leaving_atom": 109}], "highest_filled_eV": -9.633, "lowest_empty_eV": 1.108}, "etchant_with_its_waters": {"molecules": "5 H₂O", "highest_filled_eV": -11.423, "imaginary_modes_counted_as_real_per_cm": ["6i"]}}, "mechanism": "direct: no adduct of the new group was found to lie on the path", "lowest_path_found": [{"point": "the reactants' complex", "molecules": "GeSi₂H₈ + 5 H₂O", "free_energy_at_25_C_kJ_per_mol": {"ωB97M-V": 25.0, "PBE0-D3(BJ)": 24.5, "r²SCAN-D4": 24.3, "LC-ωPBE-D3(BJ)": 24.0, "ωB97M-V in C-PCM": 33.6}, "energy_without_thermal_terms_by_ωB97M-V_kJ_per_mol": -22.8, "centre": "Ge2", "centre's_charge": 0.05, "centre's_neighbours": [{"atoms": "Ge2–Si3", "group": "SiH₃, which leaves", "length_ang": 2.391, "bond_order": 1.0, "charge": 0.43}, {"atoms": "Ge2–Si1", "group": "SiH₃", "length_ang": 2.391, "bond_order": 1.0, "charge": 0.44, "angle_from_the_leaving_atom": 112}, {"atoms": "Ge2–H12", "group": "H", "length_ang": 1.54, "bond_order": 0.97, "charge": -0.07, "angle_from_the_leaving_atom": 110}, {"atoms": "Ge2–H13", "group": "H", "length_ang": 1.546, "bond_order": 0.97, "charge": -0.07, "angle_from_the_leaving_atom": 109}]}, {"point": "saddle 1", "what": "Between the two ends of its descents, Ge2–O4 forms, Ge2–O6 forms and Ge2–Si3 breaks.", "unstable_mode_per_cm": "77i", "that_mode_mostly_changes": ["Ge2–O4", "Ge2–Si3"], "free_energy_at_25_C_kJ_per_mol": {"ωB97M-V": 196.8, "PBE0-D3(BJ)": 198.0, "r²SCAN-D4": 199.5, "LC-ωPBE-D3(BJ)": 209.0, "ωB97M-V in C-PCM": 216.4}, "energy_without_thermal_terms_by_ωB97M-V_kJ_per_mol": 158.9, "centre": "Ge2", "centre's_charge": 0.61, "centre's_neighbours": [{"atoms": "Ge2–Si3", "group": "SiH₃, which leaves", "length_ang": 3.838, "bond_order": 0.05, "charge": -0.25}, {"atoms": "Ge2–Si1", "group": "SiH₃", "length_ang": 2.39, "bond_order": 0.98, "charge": 0.43, "angle_from_the_leaving_atom": 66}, {"atoms": "Ge2–O4", "group": "OH₂", "length_ang": 3.265, "bond_order": 0.04, "charge": -0.83, "hydrogen_bonds_accepted": 0, "angle_from_the_leaving_atom": 56}, {"atoms": "Ge2–O6", "group": "OH₂", "length_ang": 1.95, "bond_order": 0.54, "charge": -0.69, "hydrogen_bonds_accepted": 0, "angle_from_the_leaving_atom": 141}, {"atoms": "Ge2–H12", "group": "H", "length_ang": 1.528, "bond_order": 0.96, "charge": -0.06, "angle_from_the_leaving_atom": 62}, {"atoms": "Ge2–H13", "group": "H", "length_ang": 1.531, "bond_order": 0.96, "charge": -0.06, "angle_from_the_leaving_atom": 120}], "other_imaginary_modes_counted_as_real_per_cm": ["117i", "56i"]}, {"point": "intermediate 1", "what": "an intermediate with the bond broken and a new group on the centre", "molecules": "GeSiH₉O₂⁺ + SiH₃⁻ + 3 H₂O", "free_energy_at_25_C_kJ_per_mol": {"ωB97M-V": 184.0, "PBE0-D3(BJ)": 188.9, "r²SCAN-D4": 187.5, "LC-ωPBE-D3(BJ)": 199.7, "ωB97M-V in C-PCM": 195.4}, "energy_without_thermal_terms_by_ωB97M-V_kJ_per_mol": 139.1, "centre": "Ge2", "centre's_charge": 0.61, "centre's_neighbours": [{"atoms": "Ge2–Si3", "group": "SiH₃, which leaves", "length_ang": 4.252, "bond_order": 0, "charge": -0.27}, {"atoms": "Ge2–Si1", "group": "SiH₃", "length_ang": 2.387, "bond_order": 0.98, "charge": 0.43, "angle_from_the_leaving_atom": 68}, {"atoms": "Ge2–O5", "group": "OH₂", "length_ang": 2.048, "bond_order": 0.43, "charge": -0.71, "hydrogen_bonds_accepted": 0, "angle_from_the_leaving_atom": 88}, {"atoms": "Ge2–O6", "group": "OH₂", "length_ang": 2.314, "bond_order": 0.25, "charge": -0.73, "hydrogen_bonds_accepted": 0, "angle_from_the_leaving_atom": 94}, {"atoms": "Ge2–H12", "group": "H", "length_ang": 1.526, "bond_order": 0.95, "charge": -0.07, "angle_from_the_leaving_atom": 56}, {"atoms": "Ge2–H13", "group": "H", "length_ang": 1.53, "bond_order": 0.95, "charge": -0.07, "angle_from_the_leaving_atom": 172}], "imaginary_modes_counted_as_real_per_cm": ["40i"]}, {"point": "saddle 2", "what": "Between the two ends of its descents, Ge2–O6 breaks and H18 moves from O4 to Si3.", "unstable_mode_per_cm": "272i", "that_mode_mostly_changes": ["Si3–H18", "O4–H18"], "free_energy_at_25_C_kJ_per_mol": {"ωB97M-V": 174.6, "PBE0-D3(BJ)": 177.1, "r²SCAN-D4": 172.1, "LC-ωPBE-D3(BJ)": 185.6, "ωB97M-V in C-PCM": 181.7}, "energy_without_thermal_terms_by_ωB97M-V_kJ_per_mol": 145.0, "note": "By ωB97M-V, with the thermal terms, it lies under a neighbouring minimum, and so is no barrier from that side.", "centre": "Ge2", "centre's_charge": 0.6, "centre's_neighbours": [{"atoms": "Ge2–Si3", "group": "SiH₃, which leaves", "length_ang": 4.146, "bond_order": 0, "charge": -0.13}, {"atoms": "Ge2–Si1", "group": "SiH₃", "length_ang": 2.387, "bond_order": 0.98, "charge": 0.43, "angle_from_the_leaving_atom": 70}, {"atoms": "Ge2–O4", "group": "OH₂", "length_ang": 1.966, "bond_order": 0.51, "charge": -0.73, "hydrogen_bonds_accepted": 0, "angle_from_the_leaving_atom": 46}, {"atoms": "Ge2–O6", "group": "OH₂", "length_ang": 2.518, "bond_order": 0.17, "charge": -0.76, "hydrogen_bonds_accepted": 0, "angle_from_the_leaving_atom": 135}, {"atoms": "Ge2–H12", "group": "H", "length_ang": 1.529, "bond_order": 0.96, "charge": -0.07, "angle_from_the_leaving_atom": 84}, {"atoms": "Ge2–H13", "group": "H", "length_ang": 1.53, "bond_order": 0.96, "charge": -0.07, "angle_from_the_leaving_atom": 141}], "other_changing_bonds": [{"atoms": "Si3–H18", "length_ang": 2.004, "bond_order": 0.38}, {"atoms": "O4–H18", "length_ang": 1.115, "bond_order": 0.53}]}, {"point": "the products' complex", "molecules": "GeSiH₆O + SiH₄ + 4 H₂O", "free_energy_at_25_C_kJ_per_mol": {"ωB97M-V": 30.8, "PBE0-D3(BJ)": 43.8, "r²SCAN-D4": 35.7, "LC-ωPBE-D3(BJ)": 36.5, "ωB97M-V in C-PCM": 37.9}, "energy_without_thermal_terms_by_ωB97M-V_kJ_per_mol": -9.9, "centre": "Ge2", "centre's_charge": 0.65, "centre's_neighbours": [{"atoms": "Ge2–Si3", "group": "SiH₄, which leaves", "length_ang": 4.501, "bond_order": 0, "charge": 0.57}, {"atoms": "Ge2–Si1", "group": "SiH₃", "length_ang": 2.397, "bond_order": 0.97, "charge": 0.39}, {"atoms": "Ge2–O7", "group": "OH", "length_ang": 1.834, "bond_order": 0.73, "charge": -0.86, "hydrogen_bonds_accepted": 1}, {"atoms": "Ge2–H12", "group": "H", "length_ang": 1.545, "bond_order": 0.93, "charge": -0.1}, {"atoms": "Ge2–H13", "group": "H", "length_ang": 1.538, "bond_order": 0.95, "charge": -0.09}]}], "barrier": {"at_25_C_kJ_per_mol": {"ωB97M-V": 196.8, "PBE0-D3(BJ)": 198.0, "r²SCAN-D4": 199.5, "LC-ωPBE-D3(BJ)": 209.0, "ωB97M-V in C-PCM": 216.4}, "range_over_the_methods_kJ_per_mol": 19.6, "that_range_as_percent_of_ωB97M-V's_barrier": 10, "by_ωB97M-V_it_runs": "from the separate reactants to saddle 1", "its_parts_by_ωB97M-V_kJ_per_mol": {"energy_in_a_vacuum": 248.4, "the_continuum": -89.5, "zero_point_energy": -4.8, "thermal_enthalpy": 3.9, "minus_T_times_entropy": 38.9}, "the_same_rise_by_the_structures'_B3LYP-D4_kJ_per_mol": 207.7}, "rates": [{"celsius": 25, "barrier_by_ωB97M-V_kJ_per_mol": 196.8, "log10_of_the_rate_per_second_in_pure_water": {"ωB97M-V": -21.7, "PBE0-D3(BJ)": -21.9, "r²SCAN-D4": -22.2, "LC-ωPBE-D3(BJ)": -23.8, "ωB97M-V in C-PCM": -25.1}}, {"celsius": 80, "barrier_by_ωB97M-V_kJ_per_mol": 204.9, "log10_of_the_rate_per_second_in_pure_water": {"ωB97M-V": -17.4, "PBE0-D3(BJ)": -17.6, "r²SCAN-D4": -17.8, "LC-ωPBE-D3(BJ)": -19.2, "ωB97M-V in C-PCM": -20.3}}, {"celsius": 160, "barrier_by_ωB97M-V_kJ_per_mol": 216.6, "log10_of_the_rate_per_second_in_pure_water": {"ωB97M-V": -13.2, "PBE0-D3(BJ)": -13.3, "r²SCAN-D4": -13.5, "LC-ωPBE-D3(BJ)": -14.6, "ωB97M-V in C-PCM": -15.5}}], "another_path": {"mechanism": "direct: no adduct of the new group was found to lie on the path", "points": ["the reactants' complex", {"point": "held point 1", "what": "No lower saddle was found for this part, in which Ge2–O8 forms, Ge2–Si3 breaks and H19 moves from O8 to O7. In its place this is the structure relaxed with Ge2–Si3 held apart, from which DFT falls to the bonded side when it's let go.", "force_left_on_that_bond_eV_per_ang": 0.04, "free_energy_at_25_C_kJ_per_mol": {"ωB97M-V": 201.7, "PBE0-D3(BJ)": 198.5, "r²SCAN-D4": 198.1, "LC-ωPBE-D3(BJ)": 211.3, "ωB97M-V in C-PCM": 221.4}, "energy_without_thermal_terms_by_ωB97M-V_kJ_per_mol": 156.2, "centre": "Ge2", "centre's_charge": 0.65, "centre's_neighbours": [{"atoms": "Ge2–Si3", "group": "SiH₃, which leaves", "length_ang": 4.309, "bond_order": 0, "charge": -0.31}, {"atoms": "Ge2–Si1", "group": "SiH₃", "length_ang": 2.397, "bond_order": 0.97, "charge": 0.4, "angle_from_the_leaving_atom": 63}, {"atoms": "Ge2–O8", "group": "OH", "length_ang": 1.866, "bond_order": 0.68, "charge": -0.81, "hydrogen_bonds_accepted": 1, "angle_from_the_leaving_atom": 146}, {"atoms": "Ge2–H12", "group": "H", "length_ang": 1.541, "bond_order": 0.95, "charge": -0.08, "angle_from_the_leaving_atom": 109}, {"atoms": "Ge2–H13", "group": "H", "length_ang": 1.532, "bond_order": 0.95, "charge": -0.08, "angle_from_the_leaving_atom": 62}]}, {"point": "intermediate 2", "what": "an intermediate with the bond broken and a new group on the centre", "molecules": "GeSiH₆O + SiH₃⁻ + H₃O⁺ + 3 H₂O", "free_energy_at_25_C_kJ_per_mol": {"ωB97M-V": 189.9, "PBE0-D3(BJ)": 182.3, "r²SCAN-D4": 180.1, "LC-ωPBE-D3(BJ)": 200.3, "ωB97M-V in C-PCM": 211.0}, "energy_without_thermal_terms_by_ωB97M-V_kJ_per_mol": 138.8, "centre": "Ge2", "centre's_charge": 0.63, "centre's_neighbours": [{"atoms": "Ge2–Si3", "group": "SiH₃, which leaves", "length_ang": 4.178, "bond_order": 0, "charge": -0.25}, {"atoms": "Ge2–Si1", "group": "SiH₃", "length_ang": 2.396, "bond_order": 0.97, "charge": 0.4, "angle_from_the_leaving_atom": 67}, {"atoms": "Ge2–O6", "group": "OH", "length_ang": 1.853, "bond_order": 0.7, "charge": -0.82, "hydrogen_bonds_accepted": 1, "angle_from_the_leaving_atom": 49}, {"atoms": "Ge2–H12", "group": "H", "length_ang": 1.541, "bond_order": 0.94, "charge": -0.09, "angle_from_the_leaving_atom": 102}, {"atoms": "Ge2–H13", "group": "H", "length_ang": 1.539, "bond_order": 0.95, "charge": -0.09, "angle_from_the_leaving_atom": 143}]}, {"point": "saddle 3", "what": "Between the two ends of its descents, H21 moves from O6 to Si3 and H22 moves from O4 to O6.", "unstable_mode_per_cm": "609i", "that_mode_mostly_changes": ["O6–H22", "O4–H22"], "free_energy_at_25_C_kJ_per_mol": {"ωB97M-V": 185.0, "PBE0-D3(BJ)": 176.4, "r²SCAN-D4": 173.3, "LC-ωPBE-D3(BJ)": 194.0, "ωB97M-V in C-PCM": 204.0}, "energy_without_thermal_terms_by_ωB97M-V_kJ_per_mol": 140.8, "note": "By ωB97M-V, with the thermal terms, it lies under a neighbouring minimum, and so is no barrier from that side.", "centre": "Ge2", "centre's_charge": 0.63, "centre's_neighbours": [{"atoms": "Ge2–Si3", "group": "SiH₃, which leaves", "length_ang": 4.163, "bond_order": 0, "charge": -0.23}, {"atoms": "Ge2–Si1", "group": "SiH₃", "length_ang": 2.395, "bond_order": 0.97, "charge": 0.41, "angle_from_the_leaving_atom": 67}, {"atoms": "Ge2–O6", "group": "OH", "length_ang": 1.869, "bond_order": 0.66, "charge": -0.77, "hydrogen_bonds_accepted": 1, "angle_from_the_leaving_atom": 48}, {"atoms": "Ge2–H12", "group": "H", "length_ang": 1.538, "bond_order": 0.95, "charge": -0.08, "angle_from_the_leaving_atom": 100}, {"atoms": "Ge2–H13", "group": "H", "length_ang": 1.537, "bond_order": 0.96, "charge": -0.08, "angle_from_the_leaving_atom": 142}], "other_changing_bonds": [{"atoms": "O4–H22", "length_ang": 1.177, "bond_order": 0.45}, {"atoms": "O6–H21", "length_ang": 1.038, "bond_order": 0.65}, {"atoms": "O6–H22", "length_ang": 1.247, "bond_order": 0.39}]}, "the products' complex"], "barrier_at_25_C_kJ_per_mol": {"ωB97M-V": 201.7, "PBE0-D3(BJ)": 198.5, "r²SCAN-D4": 198.1, "LC-ωPBE-D3(BJ)": 211.3, "ωB97M-V in C-PCM": 221.4}}, "net_reaction": {"about": "That bond's reaction with the neutral reagent, between separate molecules in the continuum with no explicit water, each at 1 mol/L but for water, which is pure. Against eight measured equilibria, ωB97M-V's net reactions are 28 kJ/mol (109%) too favourable for the four in which HF replaces a borate's OH, and 6 (47%) off on average for the rest.", "smiles": "O + [SiH3][GeH2][SiH3] >> [OH][GeH2][SiH3] + [SiH4]", "free_energy_at_25_C_kJ_per_mol": {"ωB97M-V": -3.8, "PBE0-D3(BJ)": 12.1, "r²SCAN-D4": 2.0, "LC-ωPBE-D3(BJ)": 5.4, "CCSD(T)": 4.0, "ωB97M-V in C-PCM": -3.7}, "energy_without_thermal_terms_by_ωB97M-V_kJ_per_mol": 14.4}, "other_saddles_or_held_points": {"about": "These are the structures' own B3LYP-D4 energies, with no thermal terms, above the reactants' complex. None is on the paths above.", "list": [{"between": ["the products' complex", "an intermediate with the bond broken and a new group on the centre"], "is_a_saddle": true, "energy_kJ_per_mol": 163.8, "changing_bonds_ang": ["O–H 1.23", "O–H 1.19"]}, {"between": ["intermediate 2", "an intermediate with the bond broken and a new group on the centre"], "is_a_saddle": true, "energy_kJ_per_mol": 167.0, "changing_bonds_ang": ["O–H 1.22", "O–H 1.20"]}, {"between": ["the reactants' complex", "the products' complex"], "is_a_saddle": true, "energy_kJ_per_mol": 180.6, "changing_bonds_ang": ["Ge–Si 2.91", "Ge–O 1.99", "Si–H 2.48", "O–H 1.07", "O–H 1.42"]}]}, "starts_in_the_search": 8363, "doubts": ["Some of these results are doubtful; see the notes after them."], "series": ["Ge–SiH₃, with H or SiH₃ on the centre, in which what changes is the number of SiH₃ groups on the centre", "Ge(SiH₃)–SiH₃, with H or OH on the centre, in which what changes is the number of OH groups on the centre", "Ge(SiH₃)–SiH₃, with H or F on the centre, in which what changes is the number of F groups on the centre", "MH₂ with two M′H₃ groups, one of which leaves, in which what changes is the elements M and M′", "GeH₂(SiH₃)–SiH₃ with each etchant"], "structures_ang": {"the separate cluster": ["Si -1.481 -1.152 -0.720", "Ge -0.502 0.791 0.270", "Si 1.864 0.550 0.514", "H -1.223 -2.344 0.131", "H -2.951 -0.991 -0.875", "H -0.888 -1.396 -2.061", "H -0.806 2.025 -0.609", "H -1.141 1.042 1.655", "H 2.465 1.764 1.126", "H 2.170 -0.618 1.382", "H 2.494 0.328 -0.813"], "the reactants' complex": ["Si 1.105 -2.935 -0.724", "Ge -0.928 -1.678 -0.696", "Si -1.132 -0.294 -2.635", "O 2.000 1.040 -0.332", "O 1.614 -0.272 2.021", "O -2.037 1.864 0.992", "O -0.064 2.792 -0.651", "O -0.583 0.932 3.111", "H 2.267 -2.036 -0.948", "H 1.067 -3.931 -1.828", "H 1.306 -3.662 0.557", "H -0.997 -0.819 0.580", "H -2.124 -2.657 -0.654", "H -1.424 -1.139 -3.824", "H 0.135 0.439 -2.886", "H -2.231 0.694 -2.478", "H 0.169 3.678 -0.334", "H 1.992 0.455 -1.105", "H 0.219 0.476 2.748", "H -0.796 2.488 -0.054", "H 1.775 0.184 1.155", "H -2.403 1.083 0.550", "H 2.419 -0.124 2.538", "H 1.253 1.676 -0.477", "H -1.540 1.498 1.769", "H -1.060 0.248 3.605"], "saddle 1": ["Si 0.578 -0.156 -1.580", "Ge -1.061 0.692 -0.059", "Si 2.415 2.260 0.380", "O -0.210 3.629 -1.205", "O -0.467 -2.625 1.405", "O -2.080 -0.899 0.420", "O 1.536 -1.150 2.465", "O -3.296 -1.863 -1.672", "H 0.870 0.827 -2.647", "H 1.805 -0.563 -0.862", "H -0.037 -1.364 -2.198", "H -0.653 1.129 1.347", "H -2.207 1.522 -0.644", "H 3.679 1.763 -0.314", "H 3.082 3.324 1.250", "H 2.362 1.172 1.454", "H -0.679 4.085 -0.489", "H 0.574 3.206 -0.749", "H 0.301 -2.098 1.753", "H -0.102 -3.172 0.693", "H -1.473 -1.629 0.819", "H -2.568 -1.309 -0.369", "H 2.369 -1.639 2.559", "H 1.790 -0.317 2.018", "H -2.634 -2.221 -2.287", "H -3.895 -2.605 -1.489"], "intermediate 1": ["Si -1.304 1.184 -0.262", "Ge 0.971 0.970 0.431", "Si -1.005 -2.791 0.262", "O -1.119 -0.683 3.460", "O 1.805 0.547 -1.391", "O 0.147 1.493 2.529", "O 1.218 2.512 -3.086", "O 0.810 -1.689 -2.300", "H -2.189 0.432 0.655", "H -1.657 2.627 -0.203", "H -1.467 0.700 -1.653", "H 1.526 -0.311 1.047", "H 1.826 2.228 0.598", "H -2.445 -2.421 0.602", "H -0.412 -2.470 1.639", "H -1.146 -4.294 0.506", "H -0.962 -1.382 2.789", "H -2.081 -0.555 3.457", "H 1.617 1.257 -2.071", "H 1.458 -0.326 -1.774", "H 0.862 1.718 3.146", "H -0.318 0.704 2.928", "H 1.816 2.599 -3.846", "H 0.341 2.369 -3.477", "H 1.478 -2.380 -2.438", "H 0.230 -2.039 -1.547"], "saddle 2": ["Si -0.161 1.574 -0.201", "Ge 1.530 -0.023 0.337", "Si -1.729 -0.541 2.846", "O 0.477 -1.582 0.907", "O -0.958 -2.571 -1.097", "O 2.986 1.934 -0.287", "O 3.109 1.931 -3.023", "O -3.391 -1.564 -0.346", "H -1.480 0.908 -0.322", "H 0.176 2.227 -1.491", "H -0.220 2.601 0.867", "H 2.312 0.132 1.642", "H 2.281 -0.728 -0.795", "H -2.050 -1.199 4.175", "H -3.130 -0.562 2.241", "H -1.702 0.910 3.283", "H 2.676 2.714 -3.401", "H -0.299 -1.257 1.639", "H -1.859 -2.221 -0.883", "H -0.037 -1.981 0.138", "H 3.884 1.770 0.040", "H 3.068 1.955 -1.273", "H 2.586 1.183 -3.355", "H -0.713 -2.148 -1.935", "H -3.269 -1.229 0.563", "H -4.088 -2.233 -0.269"], "the products' complex": ["Si 1.629 -0.534 -1.400", "Ge 2.058 1.256 0.135", "Si 1.054 -2.657 2.120", "O -0.779 2.496 -2.024", "O -1.278 1.001 1.939", "O -2.146 0.148 -2.219", "O 0.525 2.237 0.357", "O -2.291 -0.916 0.289", "H 0.479 -1.341 -0.928", "H 1.320 0.021 -2.743", "H 2.830 -1.401 -1.499", "H 3.148 2.230 -0.366", "H 2.382 0.795 1.567", "H 0.087 -3.440 1.313", "H 1.486 -3.460 3.291", "H 2.238 -2.325 1.290", "H -1.277 1.644 -2.127", "H -0.141 2.502 -2.753", "H 0.415 -1.405 2.588", "H -0.765 0.571 2.640", "H -3.054 0.294 -2.526", "H -2.240 -0.243 -1.311", "H 0.063 2.373 -0.511", "H -0.601 1.469 1.378", "H -3.200 -1.084 0.578", "H -1.942 -0.233 0.920"], "held point 1": ["Si -1.078 1.122 0.739", "Ge 0.449 -0.234 1.994", "Si -3.155 -2.136 0.597", "O 1.712 3.253 -1.288", "O -0.264 -2.646 -1.022", "O 0.943 -0.631 -2.306", "O 2.517 0.805 -0.925", "O 2.171 0.334 1.552", "H -2.440 1.045 1.319", "H -0.589 2.525 0.851", "H -1.099 0.741 -0.691", "H 0.347 -0.026 3.517", "H 0.518 -1.722 1.638", "H -4.047 -3.379 0.644", "H -3.232 -1.812 2.089", "H -4.239 -1.157 0.147", "H 2.223 1.768 -1.065", "H 2.424 3.909 -1.213", "H 2.402 0.602 0.083", "H 1.864 0.201 -1.461", "H -1.125 -2.442 -0.533", "H 0.471 -1.361 -1.812", "H -0.504 -3.341 -1.654", "H 1.071 3.501 -0.601", "H 0.238 -0.055 -2.640", "H 2.419 1.136 2.041"], "intermediate 2": ["Si -0.382 0.977 2.170", "Ge 1.784 1.411 1.242", "Si -1.358 2.403 -1.328", "O 1.458 -0.992 -1.433", "O -1.144 -1.236 -1.763", "O 1.657 1.355 -0.605", "O -1.081 -2.799 0.579", "O 1.611 -2.440 0.688", "H -0.211 0.355 3.511", "H -1.129 0.040 1.298", "H -1.148 2.237 2.327", "H 2.353 2.802 1.585", "H 2.825 0.317 1.533", "H -2.275 1.199 -1.590", "H -1.728 3.168 -2.594", "H -2.307 3.119 -0.376", "H 0.480 -1.093 -1.657", "H 1.595 -1.576 -0.598", "H -1.549 -0.344 -1.704", "H -1.497 -1.630 -2.577", "H 0.766 1.770 -0.880", "H 1.573 0.015 -1.107", "H -1.567 -2.341 1.283", "H -1.223 -2.247 -0.222", "H 1.861 -1.866 1.429", "H 0.637 -2.603 0.790"], "saddle 3": ["Si -0.399 0.967 2.190", "Ge 1.763 1.387 1.247", "Si -1.341 2.396 -1.339", "O 1.483 -0.968 -1.447", "O -1.170 -1.248 -1.762", "O 1.603 1.305 -0.614", "O -1.068 -2.792 0.576", "O 1.641 -2.465 0.715", "H -0.217 0.351 3.531", "H -1.151 0.032 1.322", "H -1.152 2.235 2.343", "H 2.335 2.788 1.523", "H 2.810 0.297 1.521", "H -2.297 1.228 -1.608", "H -1.661 3.186 -2.600", "H -2.249 3.147 -0.378", "H 0.519 -1.093 -1.675", "H 1.627 -1.555 -0.638", "H -1.572 -0.357 -1.699", "H -1.550 -1.648 -2.561", "H 0.698 1.730 -0.893", "H 1.563 0.139 -1.056", "H -1.546 -2.329 1.280", "H -1.210 -2.241 -0.227", "H 1.878 -1.881 1.452", "H 0.663 -2.612 0.797"]}, "notes_on_the_results": {"doubts": ["For saddle 1: a further imaginary mode of 117i cm⁻¹ remained, though it was pushed along that mode and relaxed again."]}, "run_times": ["search by a learned potential (OrbMol-v2) plus a model of solvation (26 atoms): 734 s on 32 vCPUs (AMD EPYC).", "convergence of saddles, with the descents to their ends, by B3LYP-D4 in C-PCM water, in PySCF, 8 runs (26 atoms): 395 to 915 s each on 8 vCPUs (AMD EPYC, Intel Xeon).", "relaxation of the lowest candidates by B3LYP-D4 in C-PCM water, in PySCF, 4 runs (26 atoms): 293 to 598 s each on 8 vCPUs (AMD EPYC, Intel Xeon).", "vibrations by B3LYP-D4 in C-PCM water, in PySCF, 8 runs (26 atoms): 738 to 1,004 s each on 16 vCPUs (AMD EPYC, Intel Xeon).", "def2-TZVPD single points in PySCF, in four functionals in SMD water, and in ωB97M-V also in C-PCM and a vacuum, 14 runs (3 to 26 atoms): 18 to 865 s each on 4 vCPUs (AMD EPYC, Intel Xeon).", "search by a learned potential (OrbMol-v2) plus a model of solvation, 2 runs (11 to 15 atoms): 19 to 538 s each on 16 vCPUs (AMD EPYC).", "relaxation of the lowest candidates by B3LYP-D4 in C-PCM water, in PySCF, 5 runs (3 to 15 atoms): 15 to 165 s each on 4 vCPUs (AMD EPYC).", "vibrations by B3LYP-D4 in C-PCM water, in PySCF, 5 runs (3 to 15 atoms): 7 to 242 s each on 4 vCPUs (AMD EPYC).", "search by a learned potential (OrbMol-v2) plus a model of solvation, 3 runs (3 to 9 atoms): 10 to 30 s each on 4 vCPUs (AMD EPYC)."]}